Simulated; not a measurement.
{"formula": "Mn3Pt", "space_group": "I4/mmm", "property": "electric field gradients and quadrupole couplings", "method": {"name": "r²SCAN", "program": "dft", "known_error": "These runs use the DFT code's usual PAW data, as the ground state did."}, "notes": ["The gradients are for atoms at rest. Vzz is the tensor's principal value of largest size. A coupling is the size of eQVzz/h, for the isotope's tabulated quadrupole moment Q (Stone, IAEA, INDC(NDS)-0833, 2021). A site's number counts its element's sites in the structure's order.", "Spin–orbit coupling is left out, which can move the gradients at and beside Pt. In our tests it moved some heavy elements' by next to nothing, and Bi's in Bi₂Se₃ by over half.", "We haven't compared a gradient at Pt with measurement, so the known error doesn't cover it.", "The gradients are those of the magnetic state, whose order, uneven filling of the orbitals or slight distortion can give a site a gradient or an asymmetry that the structure's symmetry forbids. Where it makes a site's atoms differ, the largest is given. An NQR line leaves out the hyperfine field of that order, which would split it.", "The remaining notes are on the crystal's structure and ground state.", "r²SCAN can give a metal moments that are too large, or that the real one lacks, and can choose the wrong order.", "r²SCAN's large moments on Mn made several metals' volumes over 5% too large in our tests."], "caution": "Some of these results are doubtful; see the notes after them.", "values": {"sites": {"Mn1": {"Vzz_1e21_V_per_m2": 3.67, "asymmetry": 0.22, "isotope": "55Mn", "quadrupole_coupling_size_MHz": 29.3, "highest_NQR_line_MHz": 8.71}, "Mn2": {"Vzz_1e21_V_per_m2": -2.08, "asymmetry": 0.11, "isotope": "55Mn", "quadrupole_coupling_size_MHz": 16.6, "highest_NQR_line_MHz": 4.96}, "Pt": {"Vzz_1e21_V_per_m2": -9.97, "asymmetry": 0.26, "Vzz_axis": "towards a neighbouring Mn"}}}, "structure": {"cell": {"a": 3.914, "c": 7.632}, "sites": [["Mn", "2a", 0, 0, 0], ["Mn", "4d", 0, 0.5, 0.25], ["Pt", "2b", 0, 0, 0.5]], "relaxed_in": "r²SCAN", "starting_structure": "a calculated one from the Alexandria database"}, "ground_state": {"method": "r²SCAN", "program": "dft", "energy_above_hull_meV_per_atom": 0, "magnetic_order": "antiferromagnetic"}, "notes_on_the_results": {"notes": ["By Löwdin's projections in the DFT code, Pt's d orbitals hold 9.10 electrons, and dxy + dx²−y² − (dxz + dyz)/2 − dz² is 0.00, with z along the axis of Vzz. These counts move charge from anions to cations, so they compare only between sites with like neighbours, and to about 0.03 electron. A positive imbalance makes Vzz more positive, but uneven p orbitals, which aren't counted, often outweigh it.", "The gradient at Pt is what is left of large parts that cancel.", "At Mn1 and Mn2, a coarser mesh of k-points may change the gradient by up to a quarter, or by 0.04 × 10²¹ V/m² where it is small.", "The remaining notes are on the crystal's structure and ground state.", "A non-collinear magnetic order, of which none was calculated, is likely to be lower.", "In its magnetic order, a distortion strains the crystal by up to 2.6% and shifts atoms by up to 0.05 Å, which is averaged out in the structure that is given."]}, "run_times": {"this_property": ["r²SCAN single point with electric field gradients (8 atoms, 3,750 k-points, spin-polarised): 1.9 min on 16 vCPUs (Intel Xeon).", "r²SCAN single point with electric field gradients on a coarser k-mesh as a check (8 atoms, 1,728 k-points, spin-polarised): 88 s on 16 vCPUs (Intel Xeon).", "r²SCAN single point (8 atoms, 810 k-points, spin-polarised): 32 s on 16 vCPUs (AMD EPYC).", "Together these used 62 vCPU-minutes."]}}